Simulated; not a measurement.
{"molecule": "RhMeCl", "what": "How chloro(methyl)rhodium ionises, takes up an electron and breaks into ions, in the gas", "formula": "CH3ClRh", "ligands": {"Me": "methyl"}, "about": "Each species is calculated as one molecule in vacuum, in its lowest form found. Molecules are chosen to fill series, and some have never been made.", "series": ["The ions of MMeCl, in the gas", "The ions of RhClX, in the gas", "The ions of RhMeX, in the gas", "The ions of RhMe₂₋ₙClₙ, in the gas", "The ions of RhMeClₙ, in the gas", "Ions by the loss of Me from MMeCl, in the gas", "Ions by the loss of X from RhClX, in the gas", "Ions by the loss of Me from RhMeX, in the gas", "Ions by the loss of Me from RhMeClₙ, in the gas", "Ions by the loss of Cl from MMeCl, in the gas", "Ions by the loss of Cl from RhClX, in the gas", "Ions by the loss of X from RhMeX, in the gas"], "method": {"program": "PySCF 2.15.1, with density fitting. Our own code converges most of its orbitals, by direct minimisation, moves the atoms, and does some of its sums in a faster order.", "structures": "Relaxed in ωB97X-D3(BJ) and def2-TZVP (def2-SVP on C and H past 12 atoms), with core potentials beyond Kr, and with diffuse s and p functions for an anion. Differences of its forces gave the harmonic vibrations. Hirshfeld's charges and spins rest on spherical, spin-restricted Hartree–Fock atoms in their ground configurations, with fractional fillings.", "search": "A neutral's shapes, conformers and spins were searched with the learned potential OrbMol-v2, and then with DFT. Each ion was relaxed in its likely spins, first in def2-SVP, from the neutral's structure, from forms that the potential proposed and, with up to 8 atoms, from stretched and bent ones. It's the lowest form that any start reached, even if its bonds changed. Other isomers weren't searched for, and may lie lower.", "energies": "Differences of single points on those structures, with all electrons and scalar relativity (X2C), in x2c-TZVPPall with diffuse s, p and d functions (on H, x2c-TZVPall with a diffuse s). Each electronic state is the lowest found in ωB97X-D3(BJ), and the other methods start from it. Open shells are unrestricted, and so is a singlet where that was found to lower it. The main method is ωB97M-V, whose VV10 term is added after convergence, and B2GP-PLYP is a double hybrid. Each species has the spin that is lowest in ωB97M-V, unless all three other functionals put another lower. PBE0, and r²SCAN more so, tend to spread a hole or an extra electron too widely, which makes such ions too stable. An anion counts only if it holds its electron, in ωB97M-V and at its own structure, since the energy of one that doesn't depends on the basis.", "CCSD(T)": "On BHandHLYP's determinant of the same state, in x2c-QZVPPall with diffuse s to f functions (on H, x2c-TZVPPall with diffuse s and p). The empty orbitals are cut to the natural ones with fillings over about 10⁻⁴, and MP2 adds the rest. The valence is correlated, with the outer core of groups 1 to 12 and the filled d shell of groups 13 and 14. It isn't extrapolated to a complete basis.", "shared_terms": "Every method's value includes the same spin–orbit shift, from two-component X2C with Boettger's screening, in a split-valence basis, with 30% exact and 70% non-collinear Slater exchange, whose spin part is scaled where a transition metal's spin would otherwise change. In tests that scaling itself lowered a state by up to 0.14 eV (2% of an ionisation energy), and which states had it isn't recorded. The shift can also miss much of a degenerate level's lowering, which matters most in small radicals of heavy metals. Adiabatic values and thresholds are for 0 K, with the same unscaled zero-point energies. Vertical ones have none. An affinity is positive where the anion lies below the neutral.", "neutrals_whose_search_was_refined_in_PBE0-D3(BJ)_in_dft": ["RhCl", "CH3"]}, "checks_against_measurements": ["On 24 measured vertical ionisation energies of transition metals' compounds (d⁰ and d¹⁰ halides and oxides, metallocenes and two carbonyls), ωB97M-V is off by a mean of 0.22 eV (2.3%), which passes the limit of 5% that was set beforehand, as do its trends. It had no case like this one, so this counts as unchecked.", "On 23 measured adiabatic ionisation energies of transition metals' compounds (small oxides, carbonyls, Cp compounds and three monofluorides), ωB97M-V is off by a mean of 0.22 eV (2.9%), which passes the limit of 5% that was set beforehand, as do its trends. It had no case like this one, so this counts as unchecked.", "On 36 measured adiabatic electron affinities of transition metals' compounds (mostly oxides and carbonyls, with only two halides), ωB97M-V is off by a mean of 0.20 eV (9.8%), which passes the limit of 12% that was set beforehand, as do its trends. It had no case like this one, so this counts as unchecked.", "On 14 measured vertical detachment energies (two thirds of them of metal halides' closed-shell anions), ωB97M-V is off by a mean of 0.13 eV (2.7%), but that is too few to judge. It gave no value for 1 more. Its mean signed error is -2.0%, and its largest is 0.22 eV. Its differences between related molecules are 17% off, and 5 of the 5 that are clearly not zero have the right sign. The other methods' mean errors are PBE0-D3(BJ) 11.1% on 14, r²SCAN-D4 15.0% on 14, B2GP-PLYP-D3(BJ) 5.4% on 14, CCSD(T) 1.2% on 14.", "On 16 measured thresholds of dissociative ionisation (of halomethanes, three hydrides and three carbonyls), ωB97M-V is off by a mean of 0.25 eV (2.1%), which passes the limit of 3% that was set beforehand, as do its trends. It had no case like this one, so this counts as unchecked.", "Vertical affinities and the other thresholds have no check of their own."], "check_of_the_search": "120 of these molecules, of up to 25 atoms, were drawn at random and calculated again from other starts, with twice the search. Of 63 main-group ones, 59 kept their ionisation energies and adiabatic affinity within 0.05 eV (about 0.5% of an ionisation energy), and in 1 a value changed by over 0.2 eV or only one search found the ion. Of 57 with a transition metal, 54 kept their ionisation energies and adiabatic affinity within 0.05 eV (about 0.5% of an ionisation energy), and in none a value changed by over 0.2 eV or only one search found the ion.", "check_in_a_second_code": "Psi4 1.11 repeated ωB97M-V's single points for 56 small molecules drawn at random, from its own first guess and with no search for the electronic state. Of 99 adiabatic ionisation energies and affinities, 88 agree within 0.02 eV (about 0.2% of an ionisation energy, or 1% of an affinity), and 9 differ by over 0.1 eV. In 8 of those Psi4's total energies are the higher, as they would be if it stopped in a higher state. The median difference is 0.3 meV. ", "doubts": ["Some of these results are doubtful; see the notes after them."], "ionisation": {"vertical_ionisation_energy": {"eV": {"ωB97M-V": 8.9, "PBE0-D3(BJ)": 8.74, "r²SCAN-D4": 8.57, "B2GP-PLYP-D3(BJ)": 8.94, "CCSD(T)": 8.84}, "agreement": "They agree on its sign, and span 0.37 eV (4% of ωB97M-V's).", "of_which_eV": {"spin–orbit": -0.03}}, "adiabatic_ionisation_energy": {"eV": {"ωB97M-V": 8.78, "PBE0-D3(BJ)": 8.62, "r²SCAN-D4": 8.48, "B2GP-PLYP-D3(BJ)": 8.76, "CCSD(T)": 8.71}, "agreement": "They agree on its sign, and span 0.30 eV (3% of ωB97M-V's).", "of_which_eV": {"zero-point": 0.0, "spin–orbit": -0.02}}, "the_ion's_relaxation_from_the_neutral's_structure_in_ωB97M-V_eV": -0.13, "the_orbital_that_is_emptied_in_ωB97M-V": {"percent_on": {"Rh 4d": 74, "Cl 3p": 24}, "rms_radius_Å": 1.4, "without_that_electron_it_is_a": "triplet"}}, "attachment": {"vertical_electron_affinity": {"eV": {"ωB97M-V": 1.55, "PBE0-D3(BJ)": 1.48, "r²SCAN-D4": 1.55, "B2GP-PLYP-D3(BJ)": 1.68, "CCSD(T)": 1.71}, "agreement": "They agree on its sign, and span 0.23 eV (15% of ωB97M-V's).", "of_which_eV": {"spin–orbit": -0.03}}, "adiabatic_electron_affinity": {"eV": {"ωB97M-V": 2.14, "PBE0-D3(BJ)": 2.03, "r²SCAN-D4": 2.04, "B2GP-PLYP-D3(BJ)": 2.09, "CCSD(T)": 2.18}, "agreement": "They agree on its sign, and span 0.15 eV (7% of ωB97M-V's).", "of_which_eV": {"zero-point": 0.06, "spin–orbit": 0.01}}, "anion's_vertical_detachment_energy": {"eV": {"ωB97M-V": 2.74, "PBE0-D3(BJ)": 2.59, "r²SCAN-D4": 2.55, "B2GP-PLYP-D3(BJ)": 2.8, "CCSD(T)": 2.8}, "agreement": "They agree on its sign, and span 0.25 eV (9% of ωB97M-V's).", "of_which_eV": {"spin–orbit": -0.01}}, "the_ion's_relaxation_from_the_neutral's_structure_in_ωB97M-V_eV": -0.49, "the_extra_electron's_orbital_in_the_relaxed_anion_in_ωB97M-V": {"percent_on": {"Rh 4d": 57, "Rh 5s": 26, "C 2p": 13}, "rms_radius_Å": 1.5, "without_that_electron_it_is_a": "quartet"}}, "breaking": {"a_threshold_is": "The least energy that an electron has to bring, for two parts at rest in their lowest forms. An ion can appear later than that, since no barrier or rate of breaking is calculated, and attachment happens only at the molecule's resonances, which aren't calculated either. A negative threshold means that the step gives out energy. To break a bond into neutrals or an ion pair, an electron usually has to excite the molecule first, which can take several eV more than the energy given. Only the breaks that are listed were calculated, and another, such as one within a ligand or the loss of H2 or HX, may need less.", "breaks": [{"parts": [{"species": "RhCl", "name": "rhodium monochloride", "spins": {"RhCl": "triplet", "RhCl⁺": "quartet", "RhCl⁻": "doublet"}, "in_ωB97M-V_eV": {"adiabatic ionisation energy": 9.02, "adiabatic electron affinity": 1.52}}, {"species": "CH3", "name": "methyl radical", "spins": {"CH3": "doublet", "CH3⁺": "singlet", "CH3⁻": "singlet"}, "in_ωB97M-V_eV": {"adiabatic ionisation energy": 9.74, "adiabatic electron affinity": 0.05}}], "thresholds": [{"bond dissociation energy at 0 K": "RhMeCl → RhCl + CH3", "eV": {"ωB97M-V": 2.06, "PBE0-D3(BJ)": 2.12, "r²SCAN-D4": 2.21, "B2GP-PLYP-D3(BJ)": 2.14, "CCSD(T)": 2.21}, "agreement": "They agree on its sign, and span 0.15 eV (7% of ωB97M-V's).", "of_which_eV": {"zero-point": -0.16, "spin–orbit": -0.01}}, {"dissociative ionisation": "e⁻ + RhMeCl → RhCl⁺ + CH3 + 2 e⁻", "eV": {"ωB97M-V": 11.08, "PBE0-D3(BJ)": 11.03, "r²SCAN-D4": 10.99, "B2GP-PLYP-D3(BJ)": 11.19, "CCSD(T)": 11.16}, "agreement": "They agree on its sign, and span 0.20 eV (2% of ωB97M-V's).", "of_which_eV": {"zero-point": -0.16, "spin–orbit": -0.05}, "dissociation_energy_of_RhMeCl⁺_into_these_in_ωB97M-V_eV": 2.3}, {"dissociative ionisation": "e⁻ + RhMeCl → RhCl + CH3⁺ + 2 e⁻", "eV": {"ωB97M-V": 11.79, "PBE0-D3(BJ)": 12.12, "r²SCAN-D4": 12.36, "B2GP-PLYP-D3(BJ)": 11.92, "CCSD(T)": 12.02}, "agreement": "They agree on its sign, and span 0.57 eV (5% of ωB97M-V's).", "of_which_eV": {"zero-point": -0.12, "spin–orbit": -0.01}, "dissociation_energy_of_RhMeCl⁺_into_these_in_ωB97M-V_eV": 3.01}, {"dissociative attachment": "e⁻ + RhMeCl → RhCl⁻ + CH3", "eV": {"ωB97M-V": 0.54, "PBE0-D3(BJ)": 0.63, "r²SCAN-D4": 0.57, "B2GP-PLYP-D3(BJ)": 0.73, "CCSD(T)": 0.63}, "agreement": "They agree on its sign, and span 0.19 eV (35% of ωB97M-V's).", "of_which_eV": {"zero-point": -0.17, "spin–orbit": -0.09}, "dissociation_energy_of_RhMeCl⁻_into_these_in_ωB97M-V_eV": 2.68}, {"dissociative attachment": "e⁻ + RhMeCl → RhCl + CH3⁻", "eV": {"ωB97M-V": 2.0, "PBE0-D3(BJ)": 2.2, "r²SCAN-D4": 2.34, "B2GP-PLYP-D3(BJ)": 2.19, "CCSD(T)": 2.16}, "agreement": "They agree on its sign, and span 0.34 eV (17% of ωB97M-V's).", "of_which_eV": {"zero-point": -0.19, "spin–orbit": -0.01}, "dissociation_energy_of_RhMeCl⁻_into_these_in_ωB97M-V_eV": 4.14}, {"ion pair": "e⁻ + RhMeCl → RhCl⁻ + CH3⁺ + e⁻", "eV": {"ωB97M-V": 10.28, "PBE0-D3(BJ)": 10.62, "r²SCAN-D4": 10.72, "B2GP-PLYP-D3(BJ)": 10.51, "CCSD(T)": 10.44}, "agreement": "They agree on its sign, and span 0.44 eV (4% of ωB97M-V's).", "of_which_eV": {"zero-point": -0.12, "spin–orbit": -0.09}}]}, {"parts": [{"species": "RhMe", "name": "methylrhodium", "spins": {"RhMe": "triplet", "RhMe⁺": "doublet", "RhMe⁻": "doublet"}, "in_ωB97M-V_eV": {"adiabatic ionisation energy": 7.68, "adiabatic electron affinity": 0.8}}, {"species": "Cl", "name": "chlorine atom", "spins": {"Cl": "doublet", "Cl⁺": "triplet", "Cl⁻": "singlet"}, "in_ωB97M-V_eV": {"adiabatic ionisation energy": 12.99, "adiabatic electron affinity": 3.59}}], "thresholds": [{"bond dissociation energy at 0 K": "RhMeCl → RhMe + Cl", "eV": {"ωB97M-V": 3.35, "PBE0-D3(BJ)": 3.31, "r²SCAN-D4": 3.46, "B2GP-PLYP-D3(BJ)": 3.29, "CCSD(T)": 3.31}, "agreement": "They agree on its sign, and span 0.17 eV (5% of ωB97M-V's).", "of_which_eV": {"zero-point": -0.05, "spin–orbit": -0.05}}, {"dissociative ionisation": "e⁻ + RhMeCl → RhMe⁺ + Cl + 2 e⁻", "eV": {"ωB97M-V": 11.02, "PBE0-D3(BJ)": 11.21, "r²SCAN-D4": 11.45, "B2GP-PLYP-D3(BJ)": 11.3, "CCSD(T)": 11.17}, "agreement": "They agree on its sign, and span 0.43 eV (4% of ωB97M-V's).", "of_which_eV": {"zero-point": -0.06, "spin–orbit": -0.11}, "dissociation_energy_of_RhMeCl⁺_into_these_in_ωB97M-V_eV": 2.24}, {"dissociative ionisation": "e⁻ + RhMeCl → RhMe + Cl⁺ + 2 e⁻", "eV": {"ωB97M-V": 16.33, "PBE0-D3(BJ)": 16.28, "r²SCAN-D4": 16.49, "B2GP-PLYP-D3(BJ)": 16.18, "CCSD(T)": 16.21}, "agreement": "They agree on its sign, and span 0.31 eV (2% of ωB97M-V's).", "of_which_eV": {"zero-point": -0.05, "spin–orbit": -0.02}, "dissociation_energy_of_RhMeCl⁺_into_these_in_ωB97M-V_eV": 7.55}, {"dissociative attachment": "e⁻ + RhMeCl → RhMe⁻ + Cl", "eV": {"ωB97M-V": 2.54, "PBE0-D3(BJ)": 2.51, "r²SCAN-D4": 2.53, "B2GP-PLYP-D3(BJ)": 2.62, "CCSD(T)": 2.34}, "agreement": "They agree on its sign, and span 0.28 eV (11% of ωB97M-V's).", "of_which_eV": {"zero-point": -0.08, "spin–orbit": -0.05}, "dissociation_energy_of_RhMeCl⁻_into_these_in_ωB97M-V_eV": 4.69}, {"dissociative attachment": "e⁻ + RhMeCl → RhMe + Cl⁻", "eV": {"ωB97M-V": -0.24, "PBE0-D3(BJ)": -0.21, "r²SCAN-D4": -0.11, "B2GP-PLYP-D3(BJ)": -0.22, "CCSD(T)": -0.21}, "agreement": "They agree on its sign, and span 0.13 eV (54% of ωB97M-V's).", "of_which_eV": {"zero-point": -0.05, "spin–orbit": -0.01}, "dissociation_energy_of_RhMeCl⁻_into_these_in_ωB97M-V_eV": 1.9}, {"ion pair": "e⁻ + RhMeCl → RhMe⁺ + Cl⁻ + e⁻", "eV": {"ωB97M-V": 7.44, "PBE0-D3(BJ)": 7.69, "r²SCAN-D4": 7.88, "B2GP-PLYP-D3(BJ)": 7.79, "CCSD(T)": 7.65}, "agreement": "They agree on its sign, and span 0.44 eV (6% of ωB97M-V's).", "of_which_eV": {"zero-point": -0.06, "spin–orbit": -0.07}}]}], "notes": ["In ωB97M-V the lowest dissociative ionisation here is e⁻ + RhMeCl → RhMe⁺ + Cl + 2 e⁻, at 11.02 eV. Another is lower in PBE0-D3(BJ), r²SCAN-D4 and B2GP-PLYP-D3(BJ).", "In ωB97M-V the lowest dissociative attachment here is e⁻ + RhMeCl → RhMe + Cl⁻, at -0.24 eV. It's the lowest in the other methods too."]}, "structures": [{"species": "RhMeCl", "spin": "doublet", "⟨S²⟩_in_ωB97M-V": 0.75, "spins_relaxed": ["doublet", "quartet"], "starts_relaxed": {"by the learned potential": 50, "by DFT": 10}, "in_ωB97X-D3(BJ)": {"parts": [{"part": "Rh", "count": 1, "Hirshfeld_charge_e": 0.4, "Hirshfeld_spin": 0.98}, {"part": "Me", "count": 1, "distances_Å": {"Rh–C": 1.967}, "Hirshfeld_charge_e": -0.09, "Hirshfeld_spin": -0.01}, {"part": "Cl", "count": 1, "distances_Å": {"Rh–Cl": 2.219}, "Hirshfeld_charge_e": -0.31, "Hirshfeld_spin": 0.02}], "angles_degrees": {"C–Rh–Cl": [101]}, "zero_point_energy_eV": 0.996, "harmonic_wavenumbers_cm⁻¹": "98 119 389 586 719 738 1269 1425 1465 2986 3114 3156", "atoms_Å": "Rh 0.000 0.000 0.000; C 0.055 -1.296 -1.479; H -0.613 -0.997 -2.289; H 1.103 -1.268 -1.822; H -0.202 -2.299 -1.135; Cl -2.136 -0.138 0.585"}}, {"species": "RhMeCl⁺", "spin": "triplet", "⟨S²⟩_in_ωB97M-V": 2.01, "spins_relaxed": ["singlet", "triplet", "quintet"], "electronic_energies_of_other_low_spins_over_this_one_eV": {"singlet": {"ωB97M-V": 0.26, "PBE0-D3(BJ)": 0.27, "r²SCAN-D4": 0.28, "B2GP-PLYP-D3(BJ)": 0.22, "note": "This is a mixture of spins (⟨S²⟩ is 0.97 in ωB97M-V), so the pure singlet's gap may differ much. It's probably about twice as large."}}, "starts_relaxed": {"by the learned potential": 64, "by DFT": 14}, "in_ωB97X-D3(BJ)": {"parts": [{"part": "Rh", "count": 1, "Hirshfeld_charge_e": 0.8, "Hirshfeld_spin": 1.67}, {"part": "Me", "count": 1, "distances_Å": {"Rh–C": 1.984}, "Hirshfeld_charge_e": 0.19, "Hirshfeld_spin": -0.01}, {"part": "Cl", "count": 1, "distances_Å": {"Rh–Cl": 2.137}, "Hirshfeld_charge_e": 0.01, "Hirshfeld_spin": 0.33}], "angles_degrees": {"C–Rh–Cl": [96]}, "zero_point_energy_eV": 0.999, "harmonic_wavenumbers_cm⁻¹": "109 150 456 525 683 762 1268 1369 1449 2964 3155 3228", "atoms_Å": "Rh 0.000 0.000 0.000; C -0.263 -1.362 -1.418; H -0.891 -0.945 -2.204; H 0.812 -1.392 -1.685; H -0.623 -2.307 -1.018; Cl -1.994 -0.085 0.765"}}, {"species": "RhMeCl⁻", "spin": "triplet", "⟨S²⟩_in_ωB97M-V": 2.01, "spins_relaxed": ["singlet", "triplet", "quintet"], "electronic_energies_of_other_low_spins_over_this_one_eV": {"singlet": {"ωB97M-V": 0.29, "PBE0-D3(BJ)": 0.29, "r²SCAN-D4": 0.37, "B2GP-PLYP-D3(BJ)": 0.36, "note": "This is a mixture of spins (⟨S²⟩ is 0.91 in ωB97M-V), so the pure singlet's gap may differ much. It's probably about twice as large."}}, "starts_relaxed": {"by the learned potential": 44, "by DFT": 13}, "in_ωB97X-D3(BJ)": {"parts": [{"part": "Rh", "count": 1, "Hirshfeld_charge_e": -0.02, "Hirshfeld_spin": 1.87}, {"part": "Me", "count": 1, "distances_Å": {"Rh–C": 2.105}, "Hirshfeld_charge_e": -0.44, "Hirshfeld_spin": 0.06}, {"part": "Cl", "count": 1, "distances_Å": {"Rh–Cl": 2.376}, "Hirshfeld_charge_e": -0.55, "Hirshfeld_spin": 0.07}], "angles_degrees": {"C–Rh–Cl": [170]}, "zero_point_energy_eV": 0.934, "harmonic_wavenumbers_cm⁻¹": "80 99 263 449 497 567 1130 1450 1457 2976 3031 3073", "atoms_Å": "Rh 0.000 0.000 0.000; C -0.473 -0.809 -1.885; H -0.813 -0.065 -2.616; H 0.404 -1.316 -2.318; H -1.270 -1.563 -1.791; Cl 0.418 1.286 1.954"}}], "notes_on_the_results": {"doubts": ["In ωB97M-V, RhCl⁻ is a mixture of spins (⟨S²⟩ is 1.00, against 0.75 for a pure doublet), and no energy is corrected for that.", "The singlet of RhMe lies too close to its triplet to be sure of its spin.", "In the reference determinant of CCSD(T), RhMe⁺ is a mixture of spins (⟨S²⟩ is 0.96, against 0.75 for a pure doublet), which makes CCSD(T) and B2GP-PLYP-D3(BJ) less sure.", "In the reference determinant of CCSD(T), RhMe⁻ is a mixture of spins (⟨S²⟩ is 1.18, against 0.75 for a pure doublet), which makes CCSD(T) and B2GP-PLYP-D3(BJ) less sure."]}, "run_times": ["search over shapes, conformers and spins, with the learned potential OrbMol-v2, 2 runs (5 to 6 atoms): 12 to 20 s each on 4 vCPUs (AMD EPYC).", "ωB97X-D3(BJ) relaxations of a neutral species, with its vibrations, and its single points in four functionals and with spin–orbit coupling, and its ions at that structure, its Hartree–Fock orbitals and its dipole in small fields, in PySCF, 5 runs (1 to 6 atoms): 20 to 867 s each on 4 vCPUs (AMD EPYC, Intel Xeon).", "CCSD(T) in a quadruple-zeta basis, in PySCF, 12 runs (2 to 6 atoms): 73 to 665 s each on 8 vCPUs (AMD EPYC, Intel Xeon).", "search over the ions' shapes, conformers and spins, with the learned potential OrbMol-v2, 3 runs (4 to 6 atoms): 14 to 36 s each on 4 vCPUs (AMD EPYC).", "ωB97X-D3(BJ) relaxations of a cation, with its vibrations, and its single points in four functionals and with spin–orbit coupling, in PySCF, 5 runs (1 to 6 atoms): 14 to 930 s each on 4 vCPUs (AMD EPYC).", "ωB97X-D3(BJ) relaxations of an anion, with its vibrations, and its single points in four functionals and with spin–orbit coupling, in PySCF, 5 runs (1 to 6 atoms): 13 to 943 s each on 4 vCPUs (AMD EPYC, Intel Xeon).", "CCSD(T) in a quadruple-zeta basis, in PySCF, 6 runs (1 to 4 atoms): 6 to 14 s each on 4 vCPUs (AMD EPYC)."]}